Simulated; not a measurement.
{"series": "He through openings in monolayer 1H-MoSe₂", "what_changes": "the opening", "about": "These values are gathered from the members' own records, and the series may have further members that aren't given here. A pair of members is compared in the methods that have both. The methods disagree on it if two put it in opposite orders, each by more than any stated margin, and it's otherwise too close to tell if one is within that margin. Signs are counted likewise. A percentage is null where the mean size is within the margin. Agreement between methods doesn't show that they're right.", "quantities": [{"quantity": "the highest saddle on the lowest way through that was found, over the free gas and the empty sheet (negative where it's no barrier to a molecule that comes from the gas), in eV", "methods_and_checks": ["Plane-wave PAW DFT in VASP 6.6.1, on a neutral, free-standing sheet. r²SCAN+rVV10 (in TaS₂ and NbS₂, rev-vdW-DF2) relaxed the minima and paths, which the learned potential PET-MAD-S 1.6 proposed, and the other functionals are single points at its structures. Energies are static, with no zero-point terms. This kind missed four of its five marks against measurements, in r²SCAN+rVV10, one of them only for want of two rates. The barriers out of bilayer silica's cage for Ar, Kr and Xe are 1% under, 11% over and 22% over those that we infer from release temperatures on Ru (Zhong et al., Adv. Funct. Mater. 29, 1806583), so their rise from Ar to Xe is 57% too steep. Ten wells on graphene are 19% deeper in all than values scaled from graphite's, and neon's twice as deep. Three wells' heights are within 4%. Of twelve measured limits on rates through perfect sheets, ten are met, and for two we have no rate. We found no measured barrier for a known vacancy, boundary or hole, so those are unchecked. The search can miss a lower path or minimum. Eight random cases were searched again, harder and from another seed: seven gave the same within 2 meV, and one a top 16% higher. In cells 1.8 times as large, three cases on graphene and h-BN had tops and wells within 7%. The other functionals are at the main one's lattice constant, so part of their spread is strain. In graphene and h-BN, RPBE gains about 0.8 eV for each Å by which the sheet's bonds lengthen in all, which can be most of a low barrier, and rev-vdW-DF2 a third of that. On the chalcogenides that turns the relaxations' noise into up to 0.01 eV, or all of helium's well. "], "members": [{"member": "O in place of one Se of the upper face", "r²SCAN+rVV10": 4.76, "HSE06+D3(BJ)": 4.73, "rev-vdW-DF2": 4.75, "RPBE+D3(0)": 4.91}, {"member": "no defect", "r²SCAN+rVV10": 4.59, "HSE06+D3(BJ)": 4.57, "rev-vdW-DF2": 4.55, "RPBE+D3(0)": 4.7}, {"member": "one Mo vacancy", "note": "In r²SCAN+rVV10 the cell's moment at the top isn't that of the empty sheet and the free gas, so the top and any rate assume that the spin changes freely on the way.", "r²SCAN+rVV10": 1.56, "HSE06+D3(BJ)": 1.64, "rev-vdW-DF2": 1.37, "RPBE+D3(0)": 1.55}, {"member": "one Se vacancy in the upper face", "r²SCAN+rVV10": 4.58, "HSE06+D3(BJ)": 4.52, "rev-vdW-DF2": 4.52, "RPBE+D3(0)": 4.71}, {"member": "a vacancy of one Mo and three of its Se neighbours (cut from the upper face)", "r²SCAN+rVV10": 1.62, "HSE06+D3(BJ)": 1.27, "rev-vdW-DF2": 1.72, "RPBE+D3(0)": 1.82}], "agreement": {"margin": 0.05, "all methods": {"on_each_member's_sign": {"agree": 5, "disagree": 0}, "on_each_pair's_order": {"agree": 8, "disagree": 1, "too_close_to_tell": 1}}, "HSE06+D3(BJ) against r²SCAN+rVV10": {"on_each_member's_sign": {"agree": 5, "disagree": 0}, "on_each_pair's_order": {"agree": 8, "disagree": 1, "too_close_to_tell": 1}, "mean_difference": -0.076, "mean_absolute_difference_as_percent_of_the_mean_size": 3.2, "mean_absolute_difference_in_changes_between_members_as_percent_of_their_mean_size": 9.6}, "rev-vdW-DF2 against r²SCAN+rVV10": {"on_each_member's_sign": {"agree": 5, "disagree": 0}, "on_each_pair's_order": {"agree": 9, "disagree": 0, "too_close_to_tell": 1}, "mean_difference": -0.04, "mean_absolute_difference_as_percent_of_the_mean_size": 2.3, "mean_absolute_difference_in_changes_between_members_as_percent_of_their_mean_size": 6.7}, "RPBE+D3(0) against r²SCAN+rVV10": {"on_each_member's_sign": {"agree": 5, "disagree": 0}, "on_each_pair's_order": {"agree": 9, "disagree": 0, "too_close_to_tell": 1}, "mean_difference": 0.116, "mean_absolute_difference_as_percent_of_the_mean_size": 3.5, "mean_absolute_difference_in_changes_between_members_as_percent_of_their_mean_size": 4.9}}}, {"quantity": "the lowest unbonded minimum that was found at the opening before any hump of the way through, from above, over the free gas and the empty sheet (negative where it binds), in eV", "methods_and_checks": ["Plane-wave PAW DFT in VASP 6.6.1, on a neutral, free-standing sheet. r²SCAN+rVV10 (in TaS₂ and NbS₂, rev-vdW-DF2) relaxed the minima and paths, which the learned potential PET-MAD-S 1.6 proposed, and the other functionals are single points at its structures. Energies are static, with no zero-point terms. This kind missed four of its five marks against measurements, in r²SCAN+rVV10, one of them only for want of two rates. The barriers out of bilayer silica's cage for Ar, Kr and Xe are 1% under, 11% over and 22% over those that we infer from release temperatures on Ru (Zhong et al., Adv. Funct. Mater. 29, 1806583), so their rise from Ar to Xe is 57% too steep. Ten wells on graphene are 19% deeper in all than values scaled from graphite's, and neon's twice as deep. Three wells' heights are within 4%. Of twelve measured limits on rates through perfect sheets, ten are met, and for two we have no rate. We found no measured barrier for a known vacancy, boundary or hole, so those are unchecked. The search can miss a lower path or minimum. Eight random cases were searched again, harder and from another seed: seven gave the same within 2 meV, and one a top 16% higher. In cells 1.8 times as large, three cases on graphene and h-BN had tops and wells within 7%. The other functionals are at the main one's lattice constant, so part of their spread is strain. In graphene and h-BN, RPBE gains about 0.8 eV for each Å by which the sheet's bonds lengthen in all, which can be most of a low barrier, and rev-vdW-DF2 a third of that. On the chalcogenides that turns the relaxations' noise into up to 0.01 eV, or all of helium's well. "], "members": [{"member": "O in place of one Se of the upper face", "r²SCAN+rVV10": -0.022, "HSE06+D3(BJ)": -0.034, "rev-vdW-DF2": -0.032, "RPBE+D3(0)": -0.037}, {"member": "no defect", "r²SCAN+rVV10": -0.009, "HSE06+D3(BJ)": -0.026, "rev-vdW-DF2": -0.012, "RPBE+D3(0)": -0.016}, {"member": "one Mo vacancy", "r²SCAN+rVV10": -0.009, "HSE06+D3(BJ)": -0.021, "rev-vdW-DF2": -0.015, "RPBE+D3(0)": -0.021}, {"member": "one Se vacancy in the upper face", "r²SCAN+rVV10": -0.02, "HSE06+D3(BJ)": -0.036, "rev-vdW-DF2": -0.025, "RPBE+D3(0)": -0.031}, {"member": "a vacancy of one Mo and three of its Se neighbours (cut from the upper face)", "r²SCAN+rVV10": -0.018, "HSE06+D3(BJ)": -0.033, "rev-vdW-DF2": -0.025, "RPBE+D3(0)": -0.031}], "agreement": {"margin": 0.02, "all methods": {"on_each_member's_sign": {"agree": 1, "disagree": 0, "too_close_to_tell": 4}, "on_each_pair's_order": {"agree": 0, "disagree": 0, "too_close_to_tell": 10}}, "HSE06+D3(BJ) against r²SCAN+rVV10": {"on_each_member's_sign": {"agree": 1, "disagree": 0, "too_close_to_tell": 4}, "on_each_pair's_order": {"agree": 0, "disagree": 0, "too_close_to_tell": 10}, "mean_difference": -0.0144, "mean_absolute_difference_as_percent_of_the_mean_size": null, "mean_absolute_difference_in_changes_between_members_as_percent_of_their_mean_size": null}, "rev-vdW-DF2 against r²SCAN+rVV10": {"on_each_member's_sign": {"agree": 1, "disagree": 0, "too_close_to_tell": 4}, "on_each_pair's_order": {"agree": 0, "disagree": 0, "too_close_to_tell": 10}, "mean_difference": -0.0062, "mean_absolute_difference_as_percent_of_the_mean_size": null, "mean_absolute_difference_in_changes_between_members_as_percent_of_their_mean_size": null}, "RPBE+D3(0) against r²SCAN+rVV10": {"on_each_member's_sign": {"agree": 1, "disagree": 0, "too_close_to_tell": 4}, "on_each_pair's_order": {"agree": 0, "disagree": 0, "too_close_to_tell": 10}, "mean_difference": -0.0116, "mean_absolute_difference_as_percent_of_the_mean_size": null, "mean_absolute_difference_in_changes_between_members_as_percent_of_their_mean_size": null}}}]}